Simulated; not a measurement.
{"formula": "BaSi(BO3)2", "space_group": "R-3", "property": "lattice thermal conductivity", "of": {"temperature_K": 600}, "method": {"name": "the phonons' Boltzmann equation with three-phonon, four-phonon and isotope scattering, and wave-like tunnelling between branches, on forces from r²SCAN", "program": "The DFT code, phono3py 4.13 and FourPhonon 1.3, with our own scripts for the force constants", "known_error": "In our test of r²SCAN near 300 K on 44 crystals that are bonded in three dimensions, it lay typically 13% above single crystals' measured values and 50% above polycrystals', and one in ten was off by a factor of 2."}, "notes": ["The crystal is taken as perfectly ordered, and any mixing of its elements on one kind of site, as in a solid solution, would usually lower the conductivity, and greatly if their masses differ widely.", "The conductivity is a mean over directions, for the perfect lattice as it is at 0 K, whether or not that survives to this temperature.", "The force constants were fitted to the forces in 142 randomly displaced supercells, with Born charges found by perturbation theory with r²SCAN.", "The strongest bonds set the cubic forces' share, which says little of a loosely held atom.", "The carriers' medians are weighted by the heat that each mode carries, and that of the free path needn't be the product of the other two. These medians follow whichever modes still carry the heat, so more scattering can raise them.", "The carriers' speed along a direction is only its part that way, and the figures that name no direction are of the mean.", "Branches are counted from the lowest at each wavevector.", "The phonons' mesh has 1,089 wavevectors, and a listed mode's share of the heat is that of all its equivalent wavevectors together. The modes nearest Γ also stand for the longer waves that the mesh misses, so their shares, and those of the lowest frequencies, depend on the mesh.", "Tunnelling between branches is in the conductivity, and is left out of the shares of the heat and of the medians.", "Wavevectors q are in the reciprocal axes of the conventional cell.", "The remaining notes are on the crystal's structure and ground state.", "The gap in r²SCAN is typically 20 to 30% too narrow, by our tests."], "structure": {"cell": {"a": 4.76, "c": 16.853}, "sites": [["Ba", "3a", 0, 0, 0], ["Si", "3b", 0, 0, 0.5], ["B", "6c", 0, 0, 0.2232], ["O", "18f", 0.0097, 0.4391, 0.8953]], "relaxed_in": "r²SCAN", "starting_structure": "a calculated one from the Open Quantum Materials Database"}, "values": {"conductivity_W_per_m_K": 4.1, "conductivity_by_axis_W_per_m_K": {"a": 5.3, "b": 5.3, "c": 1.6}, "isotopically_pure_conductivity_W_per_m_K": 4.1, "conductivity_in_100_nm_grains_W_per_m_K": 3.5, "conductivity_by_axis_within_one_100_nm_grain_W_per_m_K": {"a": 4.8, "b": 4.8, "c": 1.1}, "frequency_below_which_heat_is_carried_in_100_nm_grains_cm-1": {"50%": 191, "90%": 545}, "percent_of_heat_by_the_lowest_three_branches_in_100_nm_grains": 37, "lattice_thermal_diffusivity_mm2_per_s": 1.3, "isochoric_heat_capacity_MJ_per_m3_K": 3.12, "heat_carriers": {"median_free_path_nm": 3.5, "median_speed_km_per_s": 3.4, "median_lifetime_ps": 1.1, "percent_of_heat_capacity_that_carries_half_the_heat": 3.9}, "heat_carriers_along_the_best_direction": {"median_speed_km_per_s": 2.9, "median_lifetime_ps": 0.71, "percent_of_heat_capacity_that_carries_half_the_heat": 2.9}, "heat_carriers_along_the_worst_direction": {"median_speed_km_per_s": 2.6, "median_lifetime_ps": 6.9, "percent_of_heat_capacity_that_carries_half_the_heat": 0.11}, "frequency_below_which_heat_is_carried_cm-1": {"50%": 142, "90%": 526}, "percent_of_heat_by_frequency_cm-1": {"0 to 100": 46, "100 to 200": 14, "200 to 300": 15, "300 to 400": 9, "400 to 500": 6, "500 to 600": 5, "600 to 700": 3, "over 700": 4}, "percent_of_heat_by_branch": {"1": 15, "2": 16, "3": 15, "4": 3, "5": 7, "6": 4, "7 to 30": 41}, "modes_that_carry_the_most_heat": [{"branch": 3, "at": "q = (1/11, 0, 0)", "equivalent_wavevectors": 6, "frequency_cm-1": 62, "speed_km_per_s": 7.3, "lifetime_ps": 7.2, "percent_of_heat": 4.2}, {"branch": 2, "at": "q = (1/11, 0, 0)", "equivalent_wavevectors": 6, "frequency_cm-1": 39, "speed_km_per_s": 4.7, "lifetime_ps": 15, "percent_of_heat": 3.6}, {"branch": 3, "at": "q = (0, 0, 1/3)", "equivalent_wavevectors": 2, "frequency_cm-1": 34, "speed_km_per_s": 5.0, "lifetime_ps": 33, "percent_of_heat": 3.0}, {"branch": 3, "at": "q = (0, 1/11, 1/3)", "equivalent_wavevectors": 6, "frequency_cm-1": 64, "speed_km_per_s": 6.0, "lifetime_ps": 8.4, "percent_of_heat": 2.9}, {"branch": 2, "at": "q = (0, 1/11, 1/3)", "equivalent_wavevectors": 6, "frequency_cm-1": 45, "speed_km_per_s": 5.0, "lifetime_ps": 9.7, "percent_of_heat": 2.3}, {"branch": 3, "at": "q = (1/11, 0, 1/3)", "equivalent_wavevectors": 6, "frequency_cm-1": 69, "speed_km_per_s": 6.2, "lifetime_ps": 5.6, "percent_of_heat": 2.0}, {"branch": 1, "at": "q = (1/11, 0, 1/3)", "equivalent_wavevectors": 6, "frequency_cm-1": 31, "speed_km_per_s": 3.3, "lifetime_ps": 20, "percent_of_heat": 2.0}, {"branch": 2, "at": "q = (1/11, 0, 1/3)", "equivalent_wavevectors": 6, "frequency_cm-1": 37, "speed_km_per_s": 4.3, "lifetime_ps": 10, "percent_of_heat": 1.8}], "heat_capacity_weighted_anharmonic_linewidth_percent_of_frequency": 3.4, "cubic_forces_at_classical_thermal_displacements_percent_of_harmonic": 17, "four_phonon_percent_of_heat_carrying_phonons_scattering": 15, "tunnelling_percent_of_conductivity": 14}, "ground_state": {"method": "r²SCAN", "program": "dft", "energy_above_hull_meV_per_atom": 102, "magnetic_order": "none"}, "notes_on_the_results": {"notes": ["The conductivity would be 17% higher without four-phonon scattering, and 2% lower in the relaxation-time approximation.", "Our own correction for the longest sound waves, which phono3py's mesh samples poorly, gives 9% of the conductivity.", "The grains' walls are taken to scatter every phonon. The conductivity in grains includes 0.57 W/(m K) of tunnelling, which was calculated again with the walls' scattering added to the modes' widths. The values by axis within one grain include tunnelling.", "Tunnelling isn't calculated again for the mean values without four-phonon scattering and with one isotope of each element, but is held at 0.57 W/(m K).", "By the fitted force constants, the lowest optical mode at Γ is 119 cm⁻¹, moving the atoms mostly perpendicular to c, with 51% of its kinetic energy on Ba and 34% on O; and the lowest mode of the waves that double the cell, at q = (0, 0, 3/2), is 68 cm⁻¹, moving the atoms mostly perpendicular to c, with 87% of its kinetic energy on Ba and 12% on O. A mode can be low because its atoms are heavy, so these shares needn't show which atom is held most loosely.", "A separate calculation of its harmonic spectrum, by frozen waves, found no imaginary mode at its own wavevectors."]}, "run_times": {"this_property": ["Drawing of randomly displaced supercells: 2 s on 4 vCPUs (Intel Xeon).", "r²SCAN single point, 140 runs: from 6 s (30 atoms, 6 k-points) to 17 s (50 atoms, 9 k-points) on 4 vCPUs, summing to 27 min.", "r²SCAN single point, 6 runs (50 atoms, 12 k-points): 8 to 11 s each on 16 vCPUs (AMD EPYC), summing to 54 s.", "r²SCAN DFPT permittivity and Born charges with their ground state (10 atoms, 81 k-points, further k-points of its own for the field's response): 7 s on 16 vCPUs (Intel Xeon).", "phono3py and FourPhonon, phonon Boltzmann transport with three-phonon scattering and randomly sampled four-phonon processes, after a fit of force constants to given forces (10 atoms, 1,089 three-phonon q-points): 4.0 min on 16 vCPUs (Intel Xeon).", "Together these used 3.1 vCPU-hours."]}}